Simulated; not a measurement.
{"formula": "PaHS2", "space_group": "R3m", "property": "band gap", "method": {"name": "HSE06, without phonons or spin–orbit coupling, but for the values that name the coupling", "program": "dft", "known_error": "In our three tests on gaps that end in an empty f level, HSE06 without spin–orbit coupling lay 0 to 1.1 eV above the measured optical gap."}, "notes": ["HSE06's band edges were sought on its k-mesh, at points where the ground state's bands lie at or near their edges, and where its own levels pointed to a narrower gap. So a place that symmetry doesn't fix is usually taken from those bands, and is only rough.", "The change that spin–orbit coupling makes to the gap is from HSE06 made self-consistent with it.", "Coordinates of k are in the reciprocal axes of the conventional cell.", "The remaining notes are on the crystal's structure and ground state.", "Few compounds of Pa have been made, so a missing competing phase is likelier than usual."], "values": {"band_gap_eV": 2.3, "gap_type": "indirect", "valence_top_at": "near k = (0.08, 0.08, 0)", "conduction_bottom_at": "near k = (0.33, 0.34, 0.5)", "least_direct_gap_eV": 2.61, "least_direct_gap_at": "near k = (0.28, 0.28, 1.5)", "band_gap_with_spin_orbit_eV": 2.19, "least_direct_gap_with_spin_orbit_eV": 2.39}, "structure": {"cell": {"a": 3.797, "c": 18.799}, "sites": [["Pa", "3a", 0, 0, 0], ["H", "3a", 0, 0, 0.3334], ["S", "3a", 0, 0, 0.5797], ["S", "3a", 0, 0, 0.7537]], "relaxed_in": "r²SCAN+rVV10", "starting_structure": "a calculated one from the Alexandria database"}, "ground_state": {"method": "r²SCAN+rVV10", "program": "dft", "energy_above_hull_meV_per_atom": 11, "band_gap_eV": 1.61, "band_gap_with_spin_orbit_eV": 1.49, "magnetic_order": "none"}, "run_times": {"this_property": ["HSE06 single point with band energies, 2 runs (4 atoms): 11 s (49 k-points, bands at 3 k-points) and 28 s (108 k-points, bands at 6 k-points) on 16 vCPUs (AMD EPYC).", "HSE06+SOC single point with band energies (4 atoms, 49 k-points, bands at 3 k-points): 1.7 min on 16 vCPUs (Intel Xeon).", "Together these used 38 vCPU-minutes."]}}